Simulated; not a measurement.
{"formula": "Cu2MgSiSe4", "space_group": "Pmn2_1", "property": "point defect", "of": {"defect": "N on Se's site", "site": ["Se", "2a", 0, 0.6967, 0.344]}, "method": {"name": "r²SCAN supercell at one k-point, searched from several starting structures in PBEsol, corrected for its size, and set against HSE06's band edges, with the energies of the states that are stable or nearly so from a larger supercell of 160 atoms", "program": "VASP 6.6.1, with our DFT code for the band edges and the permittivity, and pydefect 0.10.1 for the correction", "known_error": "Twenty-four acceptors' levels were 0.26 eV from measured ones on average, and mostly too deep, and localised holes were up to 0.8 eV too deep; formation energies were 0.5 eV off for Schottky and Frenkel pairs, nearly all in halides, and a like calculation of neutral oxygen vacancies was 0.8 eV off; those tests had no larger supercell, with which 21 acceptors' error fell from 0.22 to 0.16 eV."}, "notes": ["N₂ is taken as no richer than at 1000 K and 1 bar, and all else is at 0 K.", "Only the nearest neighbours are listed, so longer bonds may be left out. An element's sites are numbered in the order in which the structure lists them.", "The remaining notes are on the crystal's structure and ground state.", "r²SCAN puts Cu's and Ag's filled d levels too high, so such a compound's gap is typically 0.6 to 1.1 eV too narrow, and can close."], "caution": "Some of these results are doubtful; see the notes after them.", "structure": {"cell": {"a": 7.955, "b": 6.782, "c": 6.514}, "sites": [["Cu", "4b", 0.2474, 0.177, 0], ["Mg", "2a", 0, 0.3461, 0.4889], ["Si", "2a", 0, 0.6764, 0.9913], ["Se", "2a", 0, 0.3533, 0.8868], ["Se", "2a", 0, 0.6967, 0.344], ["Se", "4b", 0.2315, 0.8409, 0.8678]], "relaxed_in": "r²SCAN", "starting_structure": "a measured one from the Crystallography Open Database"}, "values": {"host_band_gap_eV": 2.1, "stable_charges": [0, -1], "further_charges_may_be_stable": true, "transition_levels": [{"charges": "0/-1", "above_valence_band_eV": 0.46, "below_conduction_band_eV": 1.64, "kind": "hole localised at the defect"}], "formation_energy_with_fermi_level_at_valence_band_top_eV": {"0": 2.63, "-1": 3.09}, "formation_energy_with_fermi_level_in_mid_gap_eV": 2.04, "growth_for_these_energies": {"favours_the_defect": "most", "chemical_potentials_from_elements_at_0_K_eV": {"N": -1.85, "Se": -0.59}, "in_equilibrium_with": ["the phases into which the crystal would decompose, in its place", "elemental Cu", "solid Cu₃SiSe₄ from OQMD", "solid Mg₂SiSe₄ from the Materials Project", "solid MgSe from the Materials Project", "solid Si₃N₄ from the Materials Project"]}, "unpaired_electrons": {"0": 1, "-1": 0}, "capture_of_a_carrier": {"charge_before": 0, "captures": "electron", "zero_phonon_line_eV": 1.64, "relaxation_energy_eV": 0.14, "mean_phonon_energy_meV": 51, "huang_rhys_factor": null, "classical_barrier_to_nonradiative_capture_eV": 3.97, "emission_peak_if_radiative_eV": 1.5, "emission_width_at_300_K_eV": 0.23}}, "ground_state": {"method": "r²SCAN", "program": "our DFT code", "energy_above_hull_meV_per_atom": 14, "magnetic_order": "none"}, "notes_on_the_results": {"notes": ["Charges from +1 to −1 were calculated, in a supercell of 64 atoms whose images lie 12.3 Å apart. There, at one mean-value k-point, away from Γ, VASP relaxed 61 defect structures with PBEsol, and then, with r²SCAN, the best at each charge that the defect held. A relaxation stops, often at its first step in the second functional, once it is predicted to gain under 4 meV more in the first or 8 meV in the second, and that gain is counted. One that runs out of steps may have up to 50 meV left. The size correction (after Kumagai and Oba) uses a static permittivity of 8.8 to 9.3 by axis. Each of three sites of Se had its own search through the charges. The numbers here are for the site Se2, on which the defect costs least in r²SCAN, to within 0.05 eV, at a charge of 0.", "Aligned by the mean electrostatic potential, HSE06's valence-band top lies 0.65 eV below r²SCAN's, and its conduction-band bottom 0.10 eV above r²SCAN's, whose gap is 1.34 eV with the supercell's settings. Unless it is said below, a deep level stays put while those edges move, so its depth changes by that edge's shift.", "With r²SCAN, VASP also relaxed the states that are stable or nearly so in a larger supercell, of 160 atoms whose images lie 15.9 Å apart, and corrected them likewise. That changed their energies by −0.01 eV at 0 with the hole trapped and −0.01 eV at −1. The results include those changes, while the structures, the relaxation that follows a capture and any other state's energy are the first cell's. Counting from the valence-band top, the first cell alone gave (0/−1) at 0.46 eV.", "At the level (0/−1) the hole is localised on and around one Cu (one with 1 N and 3 Se neighbours). Its energy is taken from the orbital that it empties, in the distorted cell with that orbital filled, since r²SCAN would spread it out, and moves with the valence-band top from r²SCAN to HSE06. It isn't known whether the defect can turn positive, since no starting structure put a second hole into the first one's distortion.", "At a charge of −1, it has 1 Si at 1.68 Å, 2 Cu at 1.98 Å and 1 Mg at 2.03 Å, where Se had 1 Si at 2.30 Å, 2 Cu at 2.41 Å and 1 Mg at 2.56 Å, and lies 0.3 Å off the site. At a charge of 0 the defect has the localised hole. 32% of its orbital is on one Cu, with 31% on another Cu and 7% on one N nearby. The first Cu's bond to N, of 1.98 Å, shortens by 0.02 Å, and its 3 bonds to Se, of 2.48 to 2.77 Å, change by between −0.12 and +0.13 Å.", "These energies put the crystal 14 meV per atom above its competing phases of other formulas, which is within the functional's error, so it is taken as level with them, which narrows the chemical potentials' range or fixes them.", "At a charge of 0 the defect can capture an electron from the conduction-band bottom, which frees 1.64 eV. The atoms then move, by 2.2 amu^½ Å in mass-weighted distance, and give 0.14 eV to phonons, so the emission peaks at 1.50 eV. Of that relaxation, 0.05 eV is the correction for the cell's size, mostly for the ions' polarisation beyond it. The motion and its forces are only those within the cell. By the forces that set off that motion, the phonons' mean energy is 51 meV, and so the Huang–Rhys factor is 2.8. That makes the band 0.20 eV wide at half its height in the cold, and 0.23 eV at 300 K. The two states' parabolas cross 4.0 eV up, which is the classical barrier to capture without light. Any error in HSE06's gap passes into these energies. Stiff modes rule the phonons' mean energy, and far softer ones the atoms' motion, so that Huang–Rhys factor can't be trusted. In our tests in GaN, this method's emission peaks were 0.15 to 0.9 eV too low.", "The levels on the other sites are only for information, and are from r²SCAN's energies in the first supercell, counted from HSE06's valence-band top. On Se1 it costs 0.05 eV more in mid-gap, and has (0/−1) at 0.48 eV. On Se3 it costs 0.12 eV more in mid-gap, and has (0/−1) shallow, about 0.11 eV from the valence-band top by a hydrogen-like model."]}, "run_times": {"this_property": ["Our DFT code, r²SCAN single point (16 atoms, 36 k-points): 23 s on 4 vCPUs (AMD EPYC).", "Our DFT code, HSE06 single point with band energies (16 atoms, 54 k-points, bands at 5 k-points): 5.0 min on 16 vCPUs (AMD EPYC).", "Our DFT code, r²SCAN single point with band energies (16 atoms, 54 k-points, bands at 4 k-points): 20 s on 4 vCPUs (AMD EPYC).", "Our DFT code, r²SCAN DFPT Γ-point phonons, permittivity and Born charges with their ground state (16 atoms, 72 k-points, further k-points of its own for the field's response): 10 min on 4 vCPUs (Intel Xeon 6975P-C).", "pydefect, finite-size charge corrections, 69 runs: 2 to 5 s each on 4 vCPUs (AMD EPYC), summing to 3.1 min.", "Its runs, timed or not, include those on the perfect crystal, and any on an element, but not those behind its hull of competing phases."]}}